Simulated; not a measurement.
{"formula": "NbCo2Zn", "space_group": "P4/mmm", "property": "optical response and colour of a metal", "method": {"name": "r²SCAN", "program": "dft", "known_error": "In our tests on 21 metals, its reflectance near 633 nm missed the measured one by 4 percentage points in the median, but by 19 to 28 in copper, TiN and AuAl₂, and in an earlier test by 38 in VN."}, "notes": ["The spectrum is that of independent particles, without local fields or spin–orbit coupling. The free electrons' damping isn't calculated, but taken as 0.1 eV. The transitions between bands are smeared by 0.1 eV, and their lifetimes, which would smooth peaks and dips, are left out.", "A reflectance is a flat surface's at normal incidence, and the colour is that of its mirror reflection in daylight. They and ε are means over polarisations. The film is free-standing and has that mean ε, and the sunlight is AM1.5G. The sphere is far smaller than the wavelength, and a value for a range is a mean over photon energy. The dip is the lowest clear local minimum from 390 to 750 nm, and its place is only rough.", "These are the figures of the magnetic order that is given, and can change much with that order. The plasma energy and colour can be far off if the moments are false. Its magnetic order, with its orbitals, has less symmetry than the structure, and so adds to any difference between polarisations. Domains, or warmth, would average that part out.", "The lowest plasmon is taken as the first energy at which ε₁ rises through zero with an ε₂ under 2, or under 5 if that zero is sharp. The strongest peak of energy loss can lie far higher. Over 8 eV ε₁ often grazes zero, so the plasmon can be many eV wide, and another zero could have counted. Its energy hasn't been tested against measurement.", "The remaining notes are on the crystal's structure and ground state.", "r²SCAN puts the magnetic metals Cr, Fe and Co too low in energy beside many of their compounds, so one that has been made can seem unstable, most of all where that element is among its competing phases.", "r²SCAN can give a metal moments that are too large, or that the real one lacks, and can choose the wrong order."], "caution": "The crystal's structure or ground state is in some doubt; see the notes after the results.", "values": {"unscreened_plasma_energy_of_free_electrons_eV": 3.43, "polarisation_of_plasmon_and_onset": "none, as they are those of the mean ε", "lowest_plasmon_eV": 14.31, "interband_onset_eV": null, "reflectance_percent": {"450 nm": 51, "550 nm": 53, "633 nm": 53, "650 nm": 53}, "permittivity_at_633_nm": {"ε1": 6.2, "ε2": 23}, "dip_in_reflectance": {"wavelength_nm": 420, "reflectance_percent": 50}, "interband_ε2": {"0.5 eV": 46, "0.75 eV": 41, "1 eV": 32, "1.25 eV": 31, "1.5 eV": 28, "2 eV": 23, "3 eV": 19, "5 eV": 12}, "colour_CIELAB": {"L*": 78, "a*": 0, "b*": 2, "C*": 2}, "sunlight_absorbed_by_an_opaque_piece_percent": 44, "daylight_through_a_10_nm_film_percent": 19, "width_of_hyperbolic_range_eV": null, "absorption_of_a_small_sphere_in_water_um2_per_um3": {"400 to 700 nm": 11, "700 to 1350 nm": 4.4}, "mean_interband_ε2_from_800_to_2500_nm": 35}, "structure": {"cell": {"a": 3.023, "c": 5.772}, "sites": [["Nb", "1a", 0, 0, 0], ["Co", "2h", 0.5, 0.5, 0.2578], ["Zn", "1b", 0, 0, 0.5]], "relaxed_in": "r²SCAN", "starting_structure": "a calculated one from the Open Quantum Materials Database"}, "ground_state": {"method": "r²SCAN", "program": "dft", "energy_above_hull_meV_per_atom": 113, "magnetic_order": "antiferromagnetic"}, "notes_on_the_results": {"notes": ["The free electrons' plasma energy is 3.43 eV (3.5 across c and 3.3 along c). The mean ε₁ first rises through zero at 0.63 eV, but with an ε₂ of 48 that is too damped to count as a plasmon. The lowest zero that is sharp, or has little loss, is the plasmon at 14.31 eV.", "The mean ε₂ of the transitions between bands is already over 1 at 0.3 eV, the lowest energy that is looked at, so no onset is given. A clear window, in which it stays under 1 just above the plasmon, is looked for only where the plasmon lies under 5 eV.", "At 633 nm, depending on the polarisation, it reflects 51% across c and 56% along c, a contrast of 6 points by the unrounded values.", "The absorption of a small sphere of it in water has no strong, clear peak between 0.5 and 5 eV, but rises to 44 μm² per μm³ by 5 eV. The sphere's plasmon needs ε₁ near −3.5 and a small ε₂.", "From 3.14 eV to 3.98 eV, ε₁ is negative for one polarisation and positive for another, and that is the widest of several such stretches. But to count as hyperbolic it has to be larger in size than ε₂ in both, and no such range is 0.05 eV wide. Within that stretch it comes nearest at 3.89 eV, where ε is 0.17 + 18i across c and −0.65 + 20i along c.", "The order of its spins splits polarisations that the structure makes alike, so its contrast between polarisations and any hyperbolic range may owe something to that order, and aren't given as values.", "The remaining notes are on the crystal's structure and ground state.", "The crystal lies 113 meV per atom above another structure of this formula, one from the Materials Project in space group Fm-3m.", "In its magnetic order, a distortion strains the crystal by up to 2.1%, which is averaged out in the structure that is given."]}, "run_times": {"this_property": ["r²SCAN single point with independent-particle optics (8 atoms, 792 k-points, 396-point k-mesh for the optics, 124 bands, k·p interpolation between the k-points, spin-polarised): 84 s on 16 vCPUs (AMD EPYC)."]}}